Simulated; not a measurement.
{"formula": "Ba3In5", "space_group": "Cmcm", "property": "plasma frequency and Fermi velocity", "method": {"name": "r²SCAN", "program": "The DFT code and BoltzTraP2 26.3.1", "known_error": "In our tests on 28 metals, its plasma frequencies missed the measured ones by 13% in the median and were mostly too high, most of all in the magnets Fe and FeSn, at 1.7 and 2.6 times the measured."}, "notes": ["BoltzTraP2 interpolated the bands from 202 irreducible k-points. The sums over the Fermi surface are at 300 K, without spin–orbit coupling. The plasma frequency is Drude's, unscreened. All electrons are taken to have one mean free path λ, which isn't calculated. Correlations that make electrons heavier are left out."], "values": {"plasma_frequency_eV": 2.1, "rms_fermi_velocity_1e5_m_per_s": 3.97, "resistivity_times_mean_free_path_1e-16_ohm_m2": 46.7, "lowest_plasma_frequency_eV": 1.66, "highest_plasma_frequency_eV": 2.72, "resistivity_times_mean_free_path_along_best_axis_1e-16_ohm_m2": 26.7, "resistivity_times_mean_free_path_along_worst_axis_1e-16_ohm_m2": 77.9}, "structure": {"cell": {"a": 5.172, "b": 12.434, "c": 17.322}, "sites": [["Ba", "4c", 0, 0.1256, 0.25], ["Ba", "8f", 0, 0.409, 0.1071], ["In", "4c", 0, 0.8312, 0.25], ["In", "8f", 0, 0.1186, 0.0321], ["In", "8f", 0, 0.2929, 0.5984]], "relaxed_in": "r²SCAN", "starting_structure": "a calculated one, made by putting other elements into a structure from the Materials Project or the Crystallography Open Database and relaxing it with the learned potential PET-OMat"}, "ground_state": {"method": "r²SCAN", "program": "dft", "energy_above_hull_meV_per_atom": 3, "magnetic_order": "none"}, "notes_on_the_results": {"notes": ["The plasma frequency is 2.72 eV along a, 1.75 along c and 1.66 along b, with a root mean square of 2.10. On their own k-mesh, these sums have 0.37 states per eV and atom at the Fermi level.", "The resistivity times λ is 26.7 × 10⁻¹⁶ Ω m² along a, 71.5 along c and 77.9 along b, with a harmonic mean of 46.7."]}, "run_times": {"this_property": ["r²SCAN single point with band energies, 5 runs (16 atoms, 96 k-points): from 16 s (bands at 40 k-points) to 66 s (bands at 320 k-points) on 16 vCPUs (AMD EPYC), summing to 3.4 min.", "BoltzTraP2, band interpolation and Boltzmann transport, 3 runs (16 atoms): from 3 s (8 bands, 40 irreducible k-points) to 4 s (9 bands, 202 irreducible k-points) on 4 vCPUs (AMD EPYC), summing to 11 s.", "Together these used 55 vCPU-minutes."]}}